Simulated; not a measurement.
{"formula": "CsPbI3", "space_group": "Pnma", "property": "an insulator's quasiparticle gap, as photoemission measures it", "method": {"name": "a repeat of G₀W₀, starting from the crystal as relaxed in r²SCAN+rVV10", "program": "VASP 6.6.1", "settings": {"start": "r²SCAN"}, "as_run": ["VASP couldn't repeat G₀W₀ from r²SCAN. Its runs for the basis gave no result. GW on this cell needed more memory than we give it."], "the_first_calculation_in_general": "One step of many-body perturbation theory corrects a starting functional's band edges for screened exchange and correlation. Excitons, phonons and spin–orbit coupling, which usually lower absorption edges, are left out. Started from r²SCAN it averaged 0.1 eV above 24 simple solids' measured gaps, and started from HSE06 0.3, scattering by 0.2. From r²SCAN, shallow filled d levels left gaps too narrow, by 1.4 eV in CuCl and 0.5 in ZnO, probably partly because our basis is incomplete. Our DFT code calculates the quasiparticle levels. Our own scripts extrapolate them in plane waves and k-points, interpolate the corrections onto the crystal's denser bands, and for heavy atoms may estimate spin–orbit coupling from its effect in r²SCAN.", "caveats": ["Two forms have this group. This is the yellow one, and the black perovskite is calculated apart."]}, "structure": {"cell": {"a": 10.448, "b": 4.789, "c": 17.746}, "sites": [["Cs", "4c", 0.0836, 0.25, 0.1715], ["Pb", "4c", 0.3396, 0.25, 0.9391], ["I", "4c", 0.1999, 0.25, 0.7862], ["I", "4c", 0.3385, 0.25, 0.5022], ["I", "4c", 0.4669, 0.25, 0.1142]], "relaxed_in": "r²SCAN+rVV10", "starting_structure": "a measured one from the Crystallography Open Database"}, "values": {}, "notes_on_the_results": {"notes": ["VASP couldn't repeat G₀W₀ from r²SCAN. Its runs for the basis gave no result. GW on this cell needed more memory than we give it.", "On its main run's k-points VASP gives 4.09 eV and our DFT code 4.10. VASP's figure is set aside, since the two codes' PAW files differ in so small a basis."]}, "run_times": {"this_calculation": ["VASP, G₀W₀@r²SCAN quasiparticle energies with their ground state, 2 runs (20 atoms, 2 k-points): 71 min (2,400 bands, 105 eV screening cutoff) and 79 min (2,220 bands, 100 eV screening cutoff) on 60 vCPUs.", "VASP, G₀W₀@r²SCAN quasiparticle energies with their ground state, out of memory (20 atoms, 2 k-points, 165 eV screening cutoff): 2.9 min on 60 vCPUs (Intel Xeon).", "Together these used 152 vCPU-hours."]}}